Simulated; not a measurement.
{"formula": "InS", "space_group": "I4/mmm", "property": "infrared spectrum", "method": {"name": "r²SCAN, from the harmonic vibrations at Γ and the Born charges", "program": "dft", "known_error": "In our tests of r²SCAN on 200 measured infrared and Raman lines of 41 crystals, half of the frequencies were within 1.6% and nine in ten within 7%, soft ones worst, but no intensity was compared with a measurement."}, "notes": ["By symmetry, the optical modes are 2A1g + 2Eg, seen in Raman spectra alone; and A2u + Eu, seen in infrared spectra alone.", "The lines are at their harmonic, transverse frequencies, and a negative one is imaginary. Stability away from Γ wasn't calculated. Intensities are areas, averaged over directions and for a mole of the formula as it's written. A relative one has the largest as 100, and is null where symmetry forbids the line. Brackets give the direction of the field that is absorbed. Only the main shares of the kinetic energy are given. A line with no motion named may still stretch bonds."], "caution": "Some of these results are doubtful; see the notes after them.", "values": {"infrared_active_lines": 2, "strongest_line_cm-1": null, "as_calculated_for_the_unstable_structure": {"strongest_line_cm-1": 32, "its_intensity_km_per_mol": 1163, "total_intensity_km_per_mol": 1477, "highest_polar_longitudinal_frequency_cm-1": 299, "lines": [{"frequency_cm-1": -32, "symmetry": "Eg", "relative_intensity": null, "raman_active": true, "kinetic_energy": "In 100%"}, {"frequency_cm-1": 32, "symmetry": "Eu (⊥ c)", "relative_intensity": 100, "raman_active": false, "kinetic_energy": "S 78%, In 22%", "motion": "stretches In–S"}, {"frequency_cm-1": 185, "symmetry": "A1g", "relative_intensity": null, "raman_active": true, "kinetic_energy": "In 85%, S 15%"}, {"frequency_cm-1": 217, "symmetry": "Eg", "relative_intensity": null, "raman_active": true, "kinetic_energy": "S 100%", "motion": "stretches In–S"}, {"frequency_cm-1": 247, "symmetry": "A2u (∥ c)", "relative_intensity": 27, "raman_active": false, "kinetic_energy": "S 78%, In 22%"}, {"frequency_cm-1": 300, "symmetry": "A1g", "relative_intensity": null, "raman_active": true, "kinetic_energy": "S 85%, In 15%"}]}}, "structure": {"cell": {"a": 3.98, "c": 11.274}, "sites": [["In", "4e", 0, 0, 0.1239], ["S", "4e", 0, 0, 0.3481]], "relaxed_in": "r²SCAN", "starting_structure": "a calculated one from the Materials Cloud three-dimensional crystals database, as copied in the data set Massive Atomic Diversity"}, "ground_state": {"method": "r²SCAN", "program": "dft", "energy_above_hull_meV_per_atom": 44, "magnetic_order": "none"}, "notes_on_the_results": {"notes": ["No line or strength counts as a value, since the structure is unstable.", "The Born charges, as means over directions and each element's atoms, are 3.52 for In and −3.52 for S.", "An imaginary frequency means that in r²SCAN the crystal would distort along that vibration. Moving the atoms along the vibration at 32i cm⁻¹ would lower the space group to C2/m, or further, depending on how its components are combined.", "The polar mode at 32 cm⁻¹ is so soft that a small error in the forces would move it far.", "The remaining notes are on the crystal's structure and ground state.", "The crystal lies 44 meV per atom above another structure of this formula, one built by analogy with a form of InSe, in space group P6_3/mmc.", "Another structure of this formula, a measured one (COD 1540925) in space group Pnnm, lies 39 meV per atom below the crystal.", "In r²SCAN, a gap as narrow as this crystal's is often half the real one, or less."]}, "run_times": {"this_property": ["r²SCAN DFPT Γ-point phonons, permittivity and Born charges with their ground state (4 atoms, 243 k-points, 864-point k-mesh for the field's response in a reduced basis): 89 s on 4 vCPUs (AMD EPYC).", "r²SCAN DFPT Γ-point phonons with their ground state (4 atoms, 972 k-points): 26 s on 16 vCPUs (AMD EPYC).", "Together these used 13 vCPU-minutes."]}}